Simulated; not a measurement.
{"material": "amorphous Ge₇₉Bi₂₁ oxide", "nominal_atomic_percent": {"Bi": 7.25, "Ge": 27.29, "O": 65.46}, "how_its_cells_were_made": "The learned potential PET-MAD-S 1.6 cooled 6 melts of about 100 atoms (starting temperature 3300 to 3600 K) at 74 to 80 K/ps, with its pressure corrected to DFT's, to 45% of their starting temperature, and then to 300 K in a few ps. VASP, in r²SCAN+rVV10 without spin, then relaxed each glass's atoms and volume at 0 K. Springs kept the hot anions from pairing. So fast a quench leaves more disorder than a real glass has, and the composition may really crystallise or unmix.", "cell": "Number 5 of 6. One cell's values scatter about the glass's.", "atoms_in_the_cell": {"Bi": 8, "Ge": 27, "O": 66}, "structure": {"method": "A learned potential's quench, last relaxed in r²SCAN+rVV10 by our DFT code.", "cubic_cell_side_angstrom": 11.557, "positions_angstrom": {"Bi": [[6.74, 7.11, 1.52], [1.35, 6.88, 2.96], [11.36, 0.17, 2.47], [8.05, 9.97, 3.84], [7.25, 1.92, 3.7], [6.43, 3.82, 6.83], [4.79, 5.55, 10.28], [4.51, 10.63, 1.81]], "Ge": [[2.9, 11.07, 6.28], [4.19, 6.81, 7.14], [8.27, 10.57, 0.84], [10.63, 3.55, 8.74], [5.34, 9.19, 5.58], [10.18, 2.56, 11.45], [10.82, 3.91, 4.62], [0.97, 2.62, 6.84], [2.11, 0.63, 9.02], [2.75, 8.07, 0.14], [11.37, 10.56, 5.81], [8.89, 6.09, 5.86], [9.15, 4.33, 2.32], [9.64, 7.11, 2.97], [10.22, 6.58, 8.47], [9.41, 9.11, 10.0], [0.58, 10.14, 11.03], [7.36, 1.55, 10.77], [5.23, 4.77, 3.73], [8.95, 1.13, 7.02], [5.08, 8.63, 9.78], [2.48, 3.83, 4.67], [7.13, 10.38, 8.11], [0.99, 7.65, 6.46], [4.44, 1.75, 10.68], [3.67, 1.08, 3.89], [5.96, 3.62, 1.07]], "O": [[9.26, 11.1, 2.21], [8.6, 6.08, 1.83], [5.85, 9.35, 3.95], [11.34, 2.88, 10.18], [0.93, 4.55, 4.26], [10.57, 1.11, 0.66], [5.28, 0.93, 3.18], [4.8, 3.78, 2.36], [10.07, 3.99, 0.88], [7.94, 11.49, 10.95], [8.93, 6.97, 7.35], [1.37, 8.59, 10.74], [5.45, 7.56, 6.21], [4.83, 5.21, 7.47], [7.42, 3.82, 2.49], [0.9, 1.25, 7.92], [8.44, 8.42, 2.54], [7.88, 1.84, 5.82], [10.13, 7.55, 9.9], [8.38, 9.28, 8.61], [7.35, 5.28, 5.72], [3.63, 9.55, 5.81], [11.12, 7.63, 2.22], [9.7, 2.98, 3.52], [5.96, 1.69, 9.73], [2.59, 6.91, 6.48], [6.59, 10.13, 6.45], [5.83, 3.38, 4.79], [2.55, 3.15, 6.28], [9.78, 5.01, 9.1], [0.48, 3.96, 7.81], [4.25, 0.49, 0.25], [1.34, 11.45, 5.55], [3.93, 0.77, 5.62], [6.77, 2.05, 0.82], [2.71, 2.51, 3.57], [9.1, 7.35, 4.67], [0.21, 6.68, 7.69], [11.42, 2.42, 5.49], [0.38, 10.23, 1.18], [5.74, 10.11, 9.15], [3.67, 5.11, 4.49], [4.04, 7.65, 8.71], [4.61, 3.37, 11.38], [2.87, 11.36, 3.03], [5.96, 6.26, 3.32], [2.97, 11.02, 8.03], [9.53, 2.54, 7.83], [10.68, 10.3, 10.05], [0.6, 7.61, 4.78], [0.44, 9.29, 6.89], [7.79, 0.44, 8.18], [10.24, 5.33, 3.38], [8.68, 2.62, 10.47], [6.09, 7.36, 10.42], [2.62, 8.36, 1.85], [8.6, 9.06, 0.01], [10.66, 10.31, 4.25], [6.31, 5.2, 0.35], [3.27, 6.41, 11.46], [1.56, 11.48, 10.49], [6.87, 10.46, 1.88], [4.08, 9.15, 11.13], [3.2, 1.92, 9.46], [10.09, 4.81, 5.96], [10.07, 11.39, 6.7]]}}, "density": {"method": "The volume that VASP's r²SCAN+rVV10 gave after the learned potential's quench.", "known_error": "It was 4% from the measured density (root mean square) in 45 oxide glasses and dense films.", "g_per_cm3": 5.04}, "thermal_conductivity": {"method": "Calculated by the harmonic theory of Allen and Feldman, in r²SCAN+rVV10 without spin, by our plane-wave PAW DFT code. That relaxed the cell's atoms again at its volume, to 0.003 eV/Å, and found its force constants by perturbation theory, at 500 eV and Γ. They were interpolated to 4×4×4 wavevectors, with the long-ranged forces of the Born charges. A mode's diffusivity sums its couplings to the others by the heat flux, and we gave that sum's delta function a Gaussian's standard deviation of 1 meV, which is four spacings of the lower half of the modes. The modes have Bose–Einstein statistics, and the structure is frozen at every temperature. Anharmonicity, the long free paths of sound waves, any electrons' heat and a film's interfaces are left out.", "known_error": "It usually reads low, and it failed its check on films. For about 55 bulk oxide glasses at room temperature, it gave a median 0.8 of the measured value, and 0.65 to 1.1 for eight in ten. About a quarter of those were measured as diffusivities, which we multiplied by our own heat capacities. For 19 oxide and nitride films the median was 0.8 too, but that range was 0.5 to 1.6, and it predicted the changes between one laboratory's films no better than assuming none. In–Zn and In–Ga–Zn oxides read 0.45 to 0.75, and no oxide of Hf or Zr could be checked. Other temperatures are nearly unchecked, and the cold values can be much lower still, as Si₃N₄'s was at 100 K.", "cautions": ["Some of these results are doubtful; see the notes after them."], "at_300_k_w_per_m_k": 0.507, "along_x_y_and_z_at_300_k_w_per_m_k": [0.537, 0.464, 0.52], "by_temperature_w_per_m_k": {"100 K": 0.321, "150 K": 0.4, "200 K": 0.449, "250 K": 0.483, "300 K": 0.507, "400 K": 0.539, "500 K": 0.558, "600 K": 0.57}, "notes_on_the_results": {"cautions": ["In this cell, some interpolated modes away from Γ are imaginary, and are left out."]}}, "dielectric_response": {"method": "Perturbation theory in r²SCAN+rVV10 by our DFT code, on a shifted 2×2×2 mesh, with the ions' part from the harmonic modes at Γ. One soft mode can dominate that part in a cell.", "known_error": "These weren't themselves checked against measurements. In 356 oxide cells both constants were a median 2% above those of a method in VASP, whose static constant erred by about 25% against measured oxides. That one was 1.6 to 1.8 times too high for five of nine films with much La or Zr, and only 0.4 to 0.6 of the four highest measured constants, those of Nb₂O₅, SrTa₂O₆, LaLuO₃ and a bismuth borate.", "electronic_dielectric_constant": 3.29, "static_dielectric_constant": 14.3, "mean_born_charges_e": {"Bi": 3.74, "Ge": 3.44, "O": -1.86}}, "run_times": ["r²SCAN+rVV10 relaxation, perturbation theory with a field and Allen–Feldman sums in our DFT code (101 atoms): 718 s on 16 vCPUs (AMD EPYC)."]}